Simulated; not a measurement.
{"title": "Selective deposition: Ru(acac)₃ [tris(acetylacetonato)ruthenium] on a layer of the inhibitor Hacac [acetylacetone (enol)] on amorphous Si₃N₄ with 4.3 NH₂ and 4.3 NH per nm²", "layer": {"each_molecule_binds_by": "Hacac + NH₂* → C₅H₇O₂* + NH₃", "molecules_in_the_full_cell": 4, "molecules_per_nm2": 3.4, "note": "The layer is taken as given here, whether or not it would form and last at a process's temperature."}, "notation": "A star marks what is bound to the surface, and an inhibitor's group is written as its formula in square brackets.", "series": [{"series": "Selective deposition: Ru(acac)₃ [tris(acetylacetonato)ruthenium] on a layer of Hacac [acetylacetone (enol)] on each surface", "what_changes": "the surface"}, {"series": "Selective deposition: each precursor on a layer of Hacac [acetylacetone (enol)] on amorphous Si₃N₄ with 4.3 NH₂ and 4.3 NH per nm²", "what_changes": "the precursor"}, {"series": "Selective deposition: Ru(acac)₃ [tris(acetylacetonato)ruthenium] on a layer of each inhibitor on amorphous Si₃N₄ with 4.3 NH₂ and 4.3 NH per nm²", "what_changes": "the inhibitor"}], "method": {"slab": "The slab was cut from a glass that learned NEP potentials quenched from the melt, and that r²SCAN+rVV10 relaxed to zero stress. Its lower part is held, and the cut bonds there are capped with H. The learned PET-MAD-S 1.6 annealed both the glass and the slab's top, and r²SCAN+rVV10 then chose among several forms. Learned potentials proposed the layer's packing. For this record DFT relaxed all but the 39 held atoms of the slab's 149 (Si₃₁C₂₀H₄₈N₄₂O₈), in a periodic cell of 10.73 by 10.87 Å at 87° (1.16 nm²) that is 30 Å high. Those atoms and that height are the full layer's.", "dft": "Plane-wave PAW DFT, with a cutoff of 540 eV (around which the plane waves fade out), the Γ point alone, Gaussian smearing of 0.01 eV and a dipole correction. Each gas is one molecule in a box, at the same cutoff. Structures were converged on r²SCAN+rVV10's own forces, to 0.05 eV/Å, or at worst 0.1, unless a doubt says otherwise, by our optimiser, in which a learned potential only chooses the next point. Each energy is then a single point with a search for lower electronic states, magnetic ones included. The values in HSE06-D3(BJ), optB88-vdW and rev-vdW-DF2 are such single points on r²SCAN+rVV10's structures, and not those methods' own minima or saddles.", "search": "The structures were proposed by the potential PET-MAD (PET-MAD-S 1.6, learned from r²SCAN without spin), with D3(BJ) added. For binding, the whole precursor was dropped on the layer from up to 30 starts, and the lowest were briefly annealed with the layer. A reaction's own start counts as bound too, unless the potential's way in to it has a hump that would hinder it. A lower start behind such a hump is noted, or listed as a reaction if it binds by over 1.8 eV. Each search's energies count from the lowest, in DFT, of a few forms of the layer alone, among them any lower one that it had itself made. These reactions were searched, unless a note says otherwise: the sort that is fastest on the clean face and up to two others, at the roomiest places that the layer leaves, and the likeliest of a few sorts of attack on the inhibitor. For each, the precursor was lowered into the layer from up to 30 starts, held with its bonds half made, and annealed. The lowest structures were climbed to saddles, or scanned along those bonds. Where the top was low, the precursor was also drawn back out by stages, to look for a higher point on its way in. DFT then converged the best path's top and its products, but didn't follow the path between them. A saddle has a negative curvature in DFT along the reacting bonds, and may have soft unstable motions besides. Where none was reached, the top is a structure that springs held, without the springs' energy, which can lie above or below the true saddle. Where the way in has a top too, the values are for the one whose free energy at 500 K is estimated to be higher, and each rate takes whichever is higher by its own method and temperature. One search or more was repeated with springs that keep the face's reacting atoms or the attacked inhibitor in place, as its first path had strayed. That can also bar a real path, such as one that pulls an atom out of the face. A second learned potential also annealed some of the best structures, and its structure is used where DFT found that clearly lower. A lower pose or path, or another reaction altogether, may exist.", "states": "All of these are r²SCAN+rVV10's, unless a key names another method. An atom's number is its place in the cell, and a bonded neighbour is any atom within about 1.3 times the sum of the covalent radii, which at a saddle can be a mere contact. Energies count from the surface before the step, with any arriving gas far away. A slab's gap and edges are those of the whole thin slab at its k-points, surface states and underside included, so they aren't the material's own. The dipole is the whole cell's, and is positive where its positive end is on top. The room above a site is the mean distance to the inhibitors' nearest heavy atom from points 1.5, 3 and 4.5 Å above it, each counted up to 6 Å.", "rates": "Rates are by transition-state theory, from each named method's energies on r²SCAN+rVV10's structures, with a value for each temperature. The spread is the range of the methods' logarithms. rev-vdW-DF2 and optB88-vdW are close kin, so their agreement shows little. Gases are ideal, with their translation, rigid rotation, symmetry number and spin. Estimated vibrations come from a rule of ours, which turns a gas's rigid motions into soft vibrations and is fitted to calculated ones, so their prefactors are only typical ones. On 919 calculated states, most of them outside that fit, it misses the free energy's thermal part by 12% on average (about 13-fold in a rate at 280 °C), and by far more with bulky ligands, so it's shifted to match a like calculated state where there is one. For a bulky precursor that is bonded or reacting on an insulator's layer, that shift instead comes from fits of ours to how tightly its structure is held, made on about 4,000 calculated states. With each face left out in turn, they miss those states' thermal part by 5% on average (about threefold in a rate at 250 °C). They're less sure in the most crowded states, and at a top that is no saddle. Every site is taken to cover 0.2 nm², to match the calculated one, to ignore its neighbours and to trap each molecule that strikes it while it's empty. Desorption follows from that by detailed balance. “At once” marks a constant over kT/h, about 10¹³ s⁻¹, where this theory fails and no spread is given. A reaction's rate is how fast an unreacted site is converted for good, if that were its only reaction. A product can fall back until its by-product leaves, or until a further step uses it up, which is assumed to take a second. Only the time that a site spends unreacted is counted, so a rate can exceed that step's. The rate includes the wait for a molecule, so it can't exceed the collisions, and methods that all reach that limit may still differ on the barrier. Tunnelling, other conformers and a weakly bound molecule's free gliding are left out, so the spread isn't the whole error. These are single steps on an ideal face, and not rates of growth."}, "known_errors": ["This method's transition states missed our check against measurements: r²SCAN+rVV10 put 18 of 19, mostly of small molecules on silicon and metals, lower against the gas than experiments do, and was off by 0.38 eV on average (76% of their mean size, or 3.7 decades in a rate at 250 °C), and rev-vdW-DF2 by 0.30 eV (59%). A second check judged r²SCAN+rVV10's mean errors by pass marks that we fixed beforehand. Its measurements are mostly of small molecules, and its desorptions mostly of weakly bound ones, near 200 K. The 55 free-energy barriers to desorption from metals were 22% off, mostly too high, which passes, but is no better than guessing one value for all (rev-vdW-DF2 was 30% off, mostly too low, and misses). Without Au and Ag r²SCAN+rVV10's error is 32%, which would miss. The 31 on bare oxides and graphite were 18% off, which passes (rev-vdW-DF2 was 29% off, and misses). The 20 prefactors of desorption were 1.5 decades off, mostly too high, which only just passes, but is no better than guessing one value for all. The 16 free-energy barriers to a first reaction on metals were 26% off, mostly too low, which misses (rev-vdW-DF2 was 26% off, mostly too low, and misses). The 14 free-energy barriers to a layer's decomposition on metals were 51% off, mostly too high, which misses, and is no better than guessing one value for all (rev-vdW-DF2 was 50% off, and misses). The worst was four times too high, in a perfect layer that left its fragments no free site, and 3 more layers gave no value. The 10 chances that a precursor reacts at a collision were 4.2 decades off, too high in 8, which misses, and is no better than guessing one value for all (rev-vdW-DF2 was 4.0 decades off, too high in 8, and misses). About half of those references are our estimates from the dose that saturates a face, whereas the calculation is for its best site. The 12 chances that H₂ or CH₄ reacts at a collision with a metal were 1.6 decades off, too high in 12, which passes (rev-vdW-DF2 was 1.0 decades off, too high in 10, and passes). The 43 full layers' densities were 27% off, which misses. On metals the outcome was right for 42 of 43 molecules that react on heating, and 18 of 27 that leave whole, which misses. Another 5 of its slowest cases hadn't ended. No rate was checked for a precursor of Mo, Ru or Hf, on a native oxide, or for any precursor on a layer.", "The layer is one packing in a small periodic cell, on an ideal slab, and a missing molecule repeats in every cell. A real layer has a range of gaps, and boundaries and dirt, and can spread aside to make room. A co-reactant can also change it, as by hydrolysing a silane's remaining ligands. So these numbers don't say whether a real film grows. No barrier in a layer has been checked against a measurement.", "Forty cases on layers were searched again, from another seed and with twice the effort. In r²SCAN+rVV10, 76 bound states moved by 0.06 eV on average (5% of the binding), and three were lower by 0.2 to 0.9 eV. 126 reactions' tops moved by 0.15 eV (13% of their mean distance from the gas's level): 12 were lower by 0.2 to 1.3 eV, and 14 higher by 0.2 to 1.0. So the fastest rate at 250 °C moved over a hundredfold on 17 of 75 faces. Both searches share their potentials and their rules for sites, and can miss the same path.", "Outside the rates, energies are electronic ones, extrapolated to no smearing, with no zero-point, thermal or entropy terms and no spin–orbit coupling. They hold for this slab and coverage, and the slab's size wasn't varied for this case.", "These are calculated steps on ideal slabs, and no forecast of whether or where a film grows, even where the methods agree. A rule that we built on such steps called 22 of 50 published cases of selective deposition rightly (44%), where always saying “no selectivity” gets 25.", "The Si₃N₄ slab isn't in its lowest form. The values here count from the slab as it was prepared, unless they say otherwise."], "doubts": ["This is one patch of 1.2 nm² of one glass, whose sites differ from each other and from other patches'. Its top has tetrahedra that share an edge, which may be unusually reactive."], "on_the_full_layer": {"the_layer_alone": {"room_above_the_roomiest_site_Å": 2.3, "gap_eV": {"r²SCAN+rVV10": 2.79, "HSE06-D3(BJ)": 3.81}, "band_edges_from_the_vacuum_eV": {"r²SCAN+rVV10": {"highest_filled": -5.1, "lowest_empty": -2.31}, "HSE06-D3(BJ)": {"highest_filled": -5.69, "lowest_empty": -1.87}}, "dipole_e_Å": 0.11}, "binding": {"doubts": ["Some of these results are doubtful; see the notes after them."], "value": {"quantity": "adsorption energy of the whole precursor, which is negative where it binds", "eV": {"r²SCAN+rVV10": -1.08, "HSE06-D3(BJ)": -1.11, "optB88-vdW": -1.42, "rev-vdW-DF2": -0.97}, "agreement": "The slab's 4 methods with dispersion agree on the sign, and span 0.45 eV, or 42% of r²SCAN+rVV10's value."}, "held_by": "no bond or hydrogen bond, going by distances", "shortest_distances_Å": {"its H to an inhibitor's O": 2.35}, "height_of_its_Ru_above_the_undisturbed_layer's_highest_heavy_atom_Å": 2.7, "bader_charge_of_the_bound_molecule_e": 0.0, "notes_on_the_results": {"doubts": ["The bound precursor comes within 2.6 Å of its periodic image, so its energy includes that contact."]}}, "reactions": [{"sort": "exchange of its acac with the face's N–H", "equation": "N–H* + Ru(acac)₃ → N–Ru(acac)₂* + Hacac"}], "not_searched": ["No attack on the inhibitor was searched, since none of the usual sorts suits it and this precursor."], "rates": {"celsius": [150, 250, 350], "gas_pressure_Pa": 10, "log10_collisions_with_a_site_per_second": [4.1, 4.1, 4.0], "the_whole_molecule": {"vibrations": "estimated", "entropy_of_adsorption_J_per_mol_K_at_250_C_and_1_bar": -219, "desorption": {"log10_prefactor_per_second_at_250_C": 19.3, "arrhenius_activation_energy_eV_at_250_C": {"r²SCAN+rVV10": 0.96, "rev-vdW-DF2": 0.86, "optB88-vdW": 1.31, "HSE06-D3(BJ)": 1.0}, "log10_rate_constant_per_second": {"r²SCAN+rVV10": [7.8, 10.0, 11.5], "rev-vdW-DF2": [9.0, 11.0, 12.3], "optB88-vdW": [3.7, 6.7, 8.7], "HSE06-D3(BJ)": [7.3, 9.6, 11.2], "spread": [5.3, 4.3, 3.6]}}, "log10_share_of_sites_taken_if_it_did_not_react": {"r²SCAN+rVV10": [-3.7, -5.9, -7.4], "rev-vdW-DF2": [-4.9, -7.0, -8.3], "optB88-vdW": [-0.1, -2.6, -4.7], "HSE06-D3(BJ)": [-3.2, -5.6, -7.2], "spread": [4.8, 4.4, 3.6]}}, "reactions": [{"equation": "N–H* + Ru(acac)₃ → N–Ru(acac)₂* + Hacac"}]}}, "on_the_layer_with_one_molecule_missing": {"the_layer_alone": {"room_above_the_roomiest_site_Å": 3.8, "gap_eV": {"r²SCAN+rVV10": 2.86, "HSE06-D3(BJ)": 3.88}, "band_edges_from_the_vacuum_eV": {"r²SCAN+rVV10": {"highest_filled": -5.27, "lowest_empty": -2.4}, "HSE06-D3(BJ)": {"highest_filled": -5.87, "lowest_empty": -1.99}}, "dipole_e_Å": 0.0}, "binding": {"doubts": ["Some of these results are doubtful; see the notes after them."], "value": {"quantity": "adsorption energy of the whole precursor, which is negative where it binds", "eV": {"r²SCAN+rVV10": -1.47, "HSE06-D3(BJ)": -1.42, "optB88-vdW": -1.87, "rev-vdW-DF2": -1.3}, "agreement": "The slab's 4 methods with dispersion agree on the sign, and span 0.57 eV, or 39% of r²SCAN+rVV10's value."}, "held_by": "no bond or hydrogen bond, going by distances", "shortest_distances_Å": {"its C to an inhibitor's H": 2.44}, "height_of_its_Ru_above_the_undisturbed_layer's_highest_heavy_atom_Å": 1.7, "bader_charge_of_the_bound_molecule_e": 0.0, "notes_on_the_results": {"doubts": ["The bound precursor comes within 2.2 Å of its periodic image, so its energy includes that contact."]}}, "reactions": [{"sort": "exchange of its acac with the face's N–H", "equation": "N–H* + Ru(acac)₃ → N–Ru(acac)₂* + Hacac"}], "not_searched": ["No attack on the inhibitor was searched, since none of the usual sorts suits it and this precursor."], "rates": {"celsius": [150, 250, 350], "gas_pressure_Pa": 10, "log10_collisions_with_a_site_per_second": [4.1, 4.1, 4.0], "the_whole_molecule": {"vibrations": "estimated", "entropy_of_adsorption_J_per_mol_K_at_250_C_and_1_bar": -219, "desorption": {"log10_prefactor_per_second_at_250_C": 19.3, "arrhenius_activation_energy_eV_at_250_C": {"r²SCAN+rVV10": 1.35, "rev-vdW-DF2": 1.18, "optB88-vdW": 1.75, "HSE06-D3(BJ)": 1.31}, "log10_rate_constant_per_second": {"r²SCAN+rVV10": [3.1, 6.2, 8.3], "rev-vdW-DF2": [5.2, 7.9, 9.7], "optB88-vdW": [-1.6, 2.4, 5.1], "HSE06-D3(BJ)": [3.7, 6.7, 8.7], "spread": [6.8, 5.5, 4.6]}}, "log10_share_of_sites_taken_if_it_did_not_react": {"r²SCAN+rVV10": [0.0, -2.2, -4.3], "rev-vdW-DF2": [-1.1, -3.8, -5.7], "optB88-vdW": [0.0, 0.0, -1.1], "HSE06-D3(BJ)": [-0.1, -2.6, -4.7], "spread": [1.1, 3.8, 4.6]}}, "reactions": [{"equation": "N–H* + Ru(acac)₃ → N–Ru(acac)₂* + Hacac"}]}}, "run_times": ["annealing of the layer with the learned potential PET-MAD and D3(BJ), 2 runs (138 to 149 atoms): 452 to 806 s each on 16 vCPUs (AMD EPYC).", "search for the precursor's poses on the layer with the learned potential PET-MAD and D3(BJ), 2 runs (181 to 192 atoms): 1,012 to 1,154 s each on 16 vCPUs (Intel Xeon).", "search for the precursor's reaction in the layer with the learned potential PET-MAD and D3(BJ), 3 runs (181 to 192 atoms): 1,617 to 4,636 s each on 16 vCPUs (AMD EPYC, Intel Xeon).", "r²SCAN+rVV10 relaxation of a molecule in the DFT code, with the learned potential PET-MAD choosing the steps (43 atoms): 376 s on 16 vCPUs (AMD EPYC).", "r²SCAN+rVV10 single point of a molecule in the DFT code, with a search for lower electronic states (43 atoms): 114 s on 16 vCPUs (AMD EPYC).", "r²SCAN+rVV10 relaxation, with the learned potential PET-MAD choosing the steps, 9 runs (138 to 192 atoms): 25 to 904 s each on 16 vCPUs (AMD EPYC, Intel Xeon).", "anneals by molecular dynamics, and relaxations with a learned potential, and not DFT, 2 runs (181 to 192 atoms): 133 to 137 s each on one shared H100.", "r²SCAN+rVV10 single point, with a search for lower electronic states, 6 runs (138 to 192 atoms): 95 to 224 s each on 16 vCPUs (AMD EPYC, Intel Xeon).", "r²SCAN+rVV10 held relaxation, with the learned potential PET-MAD choosing the steps, 2 runs (181 to 192 atoms): 151 to 317 s each on 16 vCPUs (AMD EPYC, Intel Xeon).", "rev-vdW-DF2 single point, with a search for lower electronic states, 2 runs (138 to 149 atoms): 56 to 57 s each on 16 vCPUs (AMD EPYC, Intel Xeon).", "optB88-vdW single point, with a search for lower electronic states, 2 runs (138 to 149 atoms): 56 to 60 s each on 16 vCPUs (AMD EPYC, Intel Xeon).", "HSE06-D3(BJ) single point, with a search for lower electronic states, 2 runs (138 to 149 atoms): 16 to 21 s each on one H200.", "rev-vdW-DF2 single point of a molecule in the DFT code, with a search for lower electronic states (43 atoms): 78 s on 16 vCPUs (AMD EPYC).", "optB88-vdW single point of a molecule in the DFT code, with a search for lower electronic states (43 atoms): 86 s on 16 vCPUs (AMD EPYC).", "HSE06-D3(BJ) single point of a molecule in the DFT code, with a search for lower electronic states (43 atoms): 18 s on one H200.", "rev-vdW-DF2 single points on 2 structures in the DFT code, with a search for lower electronic states, 2 runs (181 to 192 atoms): 163 to 837 s each on 16 vCPUs (AMD EPYC, Intel Xeon).", "optB88-vdW single points on 2 structures in the DFT code, with a search for lower electronic states, 2 runs (181 to 192 atoms): 394 to 520 s each on 16 vCPUs (Intel Xeon).", "HSE06-D3(BJ) single points on 2 structures in the DFT code, with a search for lower electronic states, 2 runs (181 to 192 atoms): 757 to 3,767 s each on 16 vCPUs (AMD EPYC, Intel Xeon)."]}